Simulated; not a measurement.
{"series": "CH2NCH2*, on the clean faces of conductors", "what_changes": "the face", "about": "These values are gathered from the members' own records, and the series may have further members that aren't given here. A pair of members is compared in the methods that have both. The methods disagree on it if two put it in opposite orders, each by more than any stated margin, and it's otherwise too close to tell if one is within that margin. Signs are counted likewise. A percentage is null where the mean size is within the margin. Agreement between methods doesn't show that they're right.", "quantities": [{"quantity": "the energy of 2 CH4(g) + NH3(g) → CH2NCH2* + 3.5 H2(g), in eV", "methods_and_checks": ["Plane-wave PAW DFT. rev-vdW-DF2 made the structures and vibrations, from starts that learned potentials proposed, and r²SCAN+rVV10, optB88-vdW and RPBE are single points on those structures. optB88-vdW is close kin to rev-vdW-DF2, so their agreement shows little, and RPBE has no dispersion, so it binds large fragments too weakly. A star marks what is adsorbed. Each fragment is alone in its cell on a clean face, where a film that grows is crowded and rough. Energies are electronic, with no zero-point energy unless they say so. Against 9 binding energies of H, O and small molecules on Ru, Rh and Ir, derived from measurements, the mean absolute error was 0.33 eV (29% of the mean size) in rev-vdW-DF2, 0.49 (43%) in r²SCAN+rVV10, 0.33 (29%) in optB88-vdW and 0.29 (25%) in RPBE. In rev-vdW-DF2, all of them were too strong. RPBE's error is mostly that of NH₃ and two alkanes, which it binds too weakly or not at all. In rev-vdW-DF2, 7 differences between them of over 0.2 eV (0.61 on average) were 25% off, and 100% had the right sign. So rev-vdW-DF2 missed our pass mark (0.2 eV and 25%, with differences under 50% off and 85% right in sign). Trends between faces are barely tested. No measured case had a halogen, a precursor or a large ligand, or was on Mo or a compound."], "members": [{"member": "CoAl(110)", "rev-vdW-DF2": 1.78, "r²SCAN+rVV10": 1.99, "optB88-vdW": 1.79, "RPBE": 3.01}, {"member": "Cu(111)", "rev-vdW-DF2": 3.11, "r²SCAN+rVV10": 3.22, "optB88-vdW": 3.05, "RPBE": 4.29}, {"member": "HfN(100)", "rev-vdW-DF2": 1.82, "r²SCAN+rVV10": 1.95, "optB88-vdW": 1.62, "RPBE": 2.78}, {"member": "Ir(111)", "rev-vdW-DF2": 1.81, "r²SCAN+rVV10": 1.94, "optB88-vdW": 1.85, "RPBE": 3.16}, {"member": "NiSi(111)", "rev-vdW-DF2": 1.18, "r²SCAN+rVV10": 1.3, "optB88-vdW": 1.14, "RPBE": 2.3}, {"member": "NiSi₂(111)", "rev-vdW-DF2": 2.21, "r²SCAN+rVV10": 2.41, "optB88-vdW": 2.16, "RPBE": 3.37}, {"member": "Ni₂Al₃(10-11)", "rev-vdW-DF2": 1.25, "r²SCAN+rVV10": 1.59, "optB88-vdW": 1.13, "RPBE": 2.19}, {"member": "Pt(111)", "rev-vdW-DF2": 1.96, "r²SCAN+rVV10": 2.06, "optB88-vdW": 1.97, "RPBE": 3.28}, {"member": "PtSi(011)", "rev-vdW-DF2": 2.15, "r²SCAN+rVV10": 2.32, "optB88-vdW": 2.1, "RPBE": 2.99}, {"member": "TiN(100)", "rev-vdW-DF2": 2.65, "r²SCAN+rVV10": 2.86, "optB88-vdW": 2.47, "RPBE": 3.63}, {"member": "tetragonal WSi₂(112)", "rev-vdW-DF2": 1.42, "r²SCAN+rVV10": 1.62, "optB88-vdW": 1.36, "RPBE": 2.43}, {"member": "β-Mo₂N(001)", "note": "It had the program's warning on its electronic state: density in vacuum.", "rev-vdW-DF2": 0.93, "r²SCAN+rVV10": 1.16, "optB88-vdW": 0.94, "RPBE": 2.39}, {"member": "δ-Ni₂Si(100)", "rev-vdW-DF2": 2.2, "r²SCAN+rVV10": 2.49, "optB88-vdW": 2.19, "RPBE": 3.29}, {"member": "η₂-CuAl(001)", "rev-vdW-DF2": 1.47, "r²SCAN+rVV10": 1.9, "optB88-vdW": 1.29, "RPBE": 2.49}], "agreement": {"margin": 0.05, "all methods but RPBE": {"on_each_member's_sign": {"agree": 14, "disagree": 0}, "on_each_pair's_order": {"agree": 81, "disagree": 1, "too_close_to_tell": 9}}, "all methods": {"on_each_member's_sign": {"agree": 14, "disagree": 0}, "on_each_pair's_order": {"agree": 74, "disagree": 7, "too_close_to_tell": 10}}, "r²SCAN+rVV10 against rev-vdW-DF2": {"on_each_member's_sign": {"agree": 14, "disagree": 0}, "on_each_pair's_order": {"agree": 82, "disagree": 0, "too_close_to_tell": 9}, "mean_difference": 0.205, "mean_absolute_difference_as_percent_of_the_mean_size": 11.1, "mean_absolute_difference_in_changes_between_members_as_percent_of_their_mean_size": 15.3}, "optB88-vdW against rev-vdW-DF2": {"on_each_member's_sign": {"agree": 14, "disagree": 0}, "on_each_pair's_order": {"agree": 84, "disagree": 0, "too_close_to_tell": 7}, "mean_difference": -0.0629, "mean_absolute_difference_as_percent_of_the_mean_size": 3.9, "mean_absolute_difference_in_changes_between_members_as_percent_of_their_mean_size": 13.0}, "RPBE against rev-vdW-DF2": {"on_each_member's_sign": {"agree": 14, "disagree": 0}, "on_each_pair's_order": {"agree": 77, "disagree": 5, "too_close_to_tell": 9}, "mean_difference": 1.12, "mean_absolute_difference_as_percent_of_the_mean_size": 60.4, "mean_absolute_difference_in_changes_between_members_as_percent_of_their_mean_size": 30.1}}}]}